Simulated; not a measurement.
{"formula": "YbCd3O4", "space_group": "Cmmm", "property": "relaxed structure and formation energy", "method": {"name": "r²SCAN", "program": "dft", "known_error": "On oxides and halides in our tests, it missed measured formation enthalpies by 0.07 eV per atom and volumes by 1% on average. Its competing phases and elements may have used any of our builds. Put on one zero, their energies agreed within 0.13 meV per atom in nine of ten, but about one magnetic run in fifty ended in another state."}, "notes": ["A learned potential took the relaxation's first steps, and DFT finished it. No distortion of lower symmetry was looked for, except any that an order of spins or orbitals brings, so the crystal may be unstable against one.", "The values with spin–orbit coupling rest on a further run, with no atom moved and the spins started along c. All the others leave it out.", "The hull is built from a list of measured and predicted phases of these elements, in the same method. Most of those were relaxed by a learned potential and then loosely by DFT, which in a few left the potential's cell as it was.", "The states at the Fermi level are averaged over about 0.1 eV.", "A label such as Cd1 counts that element's sites, in the structure's order.", "The formation energy is relative to fcc Yb, hcp Cd and O₂ molecules.", "r²SCAN binds trivalent Yb too weakly, by about 0.6 eV for each Yb atom beyond its usual error, and divalent YbCl₂ by 0.4, in our tests against measurement. It also puts Yb's filled 4f levels too high, which narrows the gap of a compound of divalent Yb or closes it.", "r²SCAN can give a metal moments that are too large, or that the real one lacks, and can choose the wrong order."], "caution": "Some of these results are doubtful; see the notes after them.", "structure": {"cell": {"a": 6.705, "b": 9.497, "c": 3.388}, "sites": [["Yb", "2a", 0, 0, 0], ["Cd", "2b", 0.5, 0, 0], ["Cd", "4f", 0.25, 0.25, 0.5], ["O", "4h", 0.2407, 0, 0.5], ["O", "4i", 0, 0.2495, 0]], "relaxed_in": "r²SCAN", "before_relaxation": {"source": "a calculated one from the Open Quantum Materials Database", "space_group": "Cmmm", "cell": {"a": 6.644, "b": 9.418, "c": 3.366}, "sites": [["Yb", "2a", 0, 0, 0], ["Cd", "2b", 0.5, 0, 0], ["Cd", "4f", 0.25, 0.25, 0.5], ["O", "4h", 0.2437, 0, 0.5], ["O", "4i", 0, 0.2487, 0]]}}, "values": {"formation_energy_eV_per_atom": -1.786, "energy_above_hull_meV_per_atom": 83, "cohesive_energy_eV_per_atom": 3.86, "band_gap_eV": 0.0, "states_at_fermi_level_per_eV_per_atom": 0.6, "unenhanced_sommerfeld_coefficient_mJ_per_K2_per_mol_of_atoms": 1.4, "density_g_per_cm3": 8.84, "volume_Å3_per_atom": 13.48, "magnetic_order": "ferromagnetic", "kind_of_order_is_decided_in_this_method": false, "net_moment_μB_per_formula_unit": 0.41, "formation_energy_with_spin_orbit_eV_per_atom": -1.789, "band_gap_with_spin_orbit_eV": 0.0, "states_at_fermi_level_with_spin_orbit_per_eV_per_atom": 0.65, "dimensions_of_bonding": 3, "is_polar": false, "nearest_neighbours_Å": {"Yb–O": 2.34, "Cd–O": 2.37}, "neighbours": {"Yb": "6 O (4 at 2.34 and 2 at 2.37 Å) [YbO₆ octahedron]", "Cd1": "6 O (2 at 2.38 and 4 at 2.43 Å) [CdO₆ octahedron]", "Cd2": "6 O (2 at 2.37 and 4 at 2.38 Å) [CdO₆ octahedron]", "O1": "2 Yb at 2.34 Å and 4 Cd (2 at 2.37 and 2 at 2.43 Å)", "O2": "1 Yb at 2.37 Å and 5 Cd at 2.38 Å"}, "shortest_distances_of_other_pairs_Å": {"Yb–Cd": 3.35, "Cd–Cd": 3.35, "Yb–Yb": 3.39}, "lowest_mixture_of_other_formulas": [{"formula": "CdO", "space_group": "Fm-3m", "share_of_atoms": 0.625, "formation_energy_eV_per_atom": -1.257, "structure_is_from": "the Materials Project"}, {"formula": "Yb2O3", "space_group": "Ia-3", "share_of_atoms": 0.312, "formation_energy_eV_per_atom": -3.469, "structure_is_from": "the Materials Project"}, {"formula": "Cd", "share_of_atoms": 0.062}], "energy_above_that_mixture_meV_per_atom": 83}, "notes_on_the_results": {"notes": ["Through its 6 O, Yb shares edges with 2 Yb and 10 Cd, and corners with 6 Cd. Through its 6 O, Cd1 shares edges with 2 Yb and 10 Cd, and corners with 6 Yb. Through its 6 O, Cd2 shares edges with 4 Yb and 8 Cd, and corners with 6 Cd (Cd–O–Cd 177 to 180°).", "Another structure of this formula, one built by analogy with a form of CaCd₃O₄, in space group P4/mmm, is level with the crystal, and has nearly the same volume.", "The relaxed crystal is itself among the listed phases, one built by analogy with a form of CaCd₃O₄.", "The magnetic order is undecided, since the lowest states are too close to rank with confidence.", "With an open 4f shell on Yb, the crystal may really have a gap: in our tests r²SCAN left none in NaYbS₂, to which HSE06 gave 2.2 eV."]}, "run_times": {"relaxation_and_ground_state": ["The learned potential PET-MAD, first guess at the structure, which DFT may not use (8 atoms): 10 s on 4 vCPUs (AMD EPYC).", "r²SCAN single point, 3 runs (spin-polarised): from 48 s (8 atoms, 96 k-points) to 2.4 min (16 atoms, 108 k-points, light settings) on 4 vCPUs (Intel Xeon), summing to 4.5 min.", "r²SCAN relaxation (8 atoms, 336 k-points, spin-polarised, 6 steps): 16 s on 16 vCPUs (Intel Xeon).", "r²SCAN single point, 7 runs (light settings): from 9 s (8 atoms, 180 k-points) to 23 s (16 atoms, 108 k-points, spin-polarised) on 4 vCPUs (Intel Xeon), summing to 1.9 min.", "r²SCAN single point, 5 runs (spin-polarised): from 13 s (16 atoms, 160 k-points, light settings) to 23 s (16 atoms, 432 k-points) on 16 vCPUs (Intel Xeon), summing to 82 s.", "r²SCAN single point with band energies (8 atoms, 864 k-points, bands at 336 k-points, spin-polarised): 33 s on 16 vCPUs (Intel Xeon).", "r²SCAN single point with density of states (8 atoms, 225 k-points, 1,800-point k-mesh for the density of states, spin-polarised): 9 s on 16 vCPUs (Intel Xeon).", "r²SCAN+SOC single point with density of states (8 atoms, 225 k-points, 1,800-point k-mesh for the density of states): 46 s on 16 vCPUs (Intel Xeon).", "Together these used 76 vCPU-minutes."]}}